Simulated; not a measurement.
{"material": "amorphous SiO₂/largely crystalline HfO₂ with an oxide layer of 50% P and 50% V, at 10.9×10¹⁴ cations/cm²", "family": "thinner and thicker dipole layers between amorphous silica and largely crystalline hafnia", "design": {"dopant": "P", "codopant": "V", "share": 50, "cations": 12}, "added_cations_1e14_per_cm2": {"P": 5.44, "V": 5.44}, "method": "Learned potentials made this structure. NEP89 quenched the two films, and PET-MAD relaxed them, and then, with every mass set to 25 u, melted the middle of the stack at 5000 K, held it at 3200 K for 4.5 ps, cooled it to 1400 K in 9 ps and then to 100 K, and relaxed it. r²SCAN at 500 eV (PAW, Γ point, dipole correction) then relaxed it for up to 12 steps, towards 0.12 eV/Å. Atoms tagged 0 stayed where the potentials put them, and those tagged 2 moved as one body. The undoped stacks' and crystalline oxides' values were calculated beforehand in the DFT code, with the same PAW files. A threshold shift is the vacuum step of a blank, which is the same stack with a layer of HfO₂, less this stack's. In trials with P alone, at eight cations a cell, no chain of bonds joined the silica to the hafnia in 3 of 16 cells. The shift of such a cell is that of two separate faces with the oxide between them, and not of a bonded gate stack. The blank's layer has as many cations as this one. What HSE06 adds to the blank is taken from a blank with eight. No cell was tested for whether bonds still join the silica to the hafnia.", "check_against_measurements": "At this dose the method failed its check. With La, Al and Y, mean shifts from the blank were 0.37 V off, where predicting no shift gives 0.29, though the three came out in the measured order. From the stack with no layer, which wasn't the check's zero, they were 0.20 V off. The measured values were interpolated or scaled from other doses, and the other elements and quantities are unchecked at this one. No measured shift was compared for P. No measured shift was compared for V.", "limits": "There is no silicon channel, gate metal or fixed charge, and the layer was put at the interface by hand. The potentials have no explicit long-range electrostatics. PET-MAD's energies favour large dipoles more than r²SCAN's do, so it probably exaggerates differences between layers. The slab's free faces can set its gap. The melt's height is fixed by an assumed volume for each oxide, which the added thickness mostly repeats.", "note": "This is one small glass. Its step scatters from glass to glass by 0.6 to 1.2 V, depending on the layer, so only the mean of many is a prediction. A state's shares are as the DFT code divides it among the atoms, and another division would give other shares.", "zero_of_the_shifts": "The blank only adds HfO₂ to HfO₂, which should shift nothing, yet its vacuum step lies 0.41 ± 0.05 V from that of the stack with no layer, for an unknown cause. So the zero of these shifts is unsure by about that much, and those from the blank were mostly more negative than the measured ones.", "r2SCAN": {"vacuum_step_hafnia_less_silica_eV": -1.797, "slab_gap_eV": 2.627, "highest_filled_state_shares": {"O": 0.96, "Si": 0.0, "Hf": 0.02, "P": 0.0, "V": 0.02}, "lowest_empty_state_shares": {"O": 0.26, "Si": 0.0, "Hf": 0.02, "P": 0.0, "V": 0.71}, "threshold_shift_V": -0.087, "largest_force_left_eV_per_angstrom": 0.078, "dopants": {"P": {"effective_coordination_number": 3.95, "oxygen_bond_angstrom": 1.538, "share_of_its_oxygens_on_Si": 0.17, "share_of_its_oxygens_on_Hf": 0.62}, "V": {"effective_coordination_number": 3.5, "oxygen_bond_angstrom": 1.702, "share_of_its_oxygens_on_Si": 0.24, "share_of_its_oxygens_on_Hf": 0.33}}, "Si_O_Si_bridges": 42, "oxygens_on_one_Si": 12, "O_O_bonds": 0}, "structure_from_the_learned_potentials": {"cell_angstrom": [10.5, 10.5, 32.0], "elements": "O O O Si O O O Si Si Si O O O O Si O O O O O O O O O O Si Si O O O Si Si O Si O O Si O O O Si Si Si O Si O O Si O O O O O O O O Si O Si O O Si Si O Si O Si Si O Si O O O Hf O O Hf O O Hf O O O Hf O O Hf Hf Hf O O Hf Hf O O O Hf Hf O O O O O O O Hf O Hf Hf Hf O O O O O O O Hf O O Hf O O Hf O Hf O O O Hf Hf O Hf O O O O O O O O Hf Hf O O O O O O O P O O O O P O V P O O V O V V O O O P V O O P O O O O O O O O V O O P O", "tags": "100111011010110110000010100110101110001000001010011100100010110000110111221221111112122221112211212222122111121212221111221121111111212112222121111111111111111111111111111111111111111111", "positions_angstrom": [[8.405, 9.251, 11.551], [8.244, 7.063, 5.151], [1.873, 1.411, 6.97], [1.646, 3.625, 14.81], [3.687, 6.04, 12.331], [2.359, 6.259, 10.13], [1.326, 9.439, 7.239], [6.95, 6.015, 12.527], [9.78, 2.861, 9.58], [7.905, 9.722, 8.446], [8.299, 2.719, 10.291], [9.821, 8.393, 6.429], [6.704, 7.271, 11.487], [0.142, 3.922, 15.399], [4.308, 3.884, 6.359], [4.14, 0.216, 14.014], [5.925, 2.938, 9.837], [9.495, 9.501, 8.776], [7.973, 9.884, 5.236], [5.726, 4.216, 5.636], [7.394, 2.097, 5.503], [3.8, 10.243, 7.464], [9.249, 0.088, 13.569], [7.485, 3.846, 7.552], [7.325, 5.24, 9.609], [7.238, 3.66, 5.94], [0.405, 1.994, 6.719], [0.232, 2.435, 10.809], [6.828, 4.507, 11.912], [1.698, 5.361, 7.706], [5.45, 9.827, 13.603], [2.68, 9.256, 8.087], [1.772, 4.216, 11.693], [1.969, 10.277, 11.138], [2.356, 1.334, 11.47], [7.784, 0.582, 7.565], [1.443, 4.853, 6.175], [3.001, 4.612, 5.665], [1.348, 2.63, 13.526], [8.394, 4.509, 5.161], [8.338, 4.94, 8.41], [3.43, 1.327, 7.36], [1.965, 6.646, 8.645], [0.536, 7.417, 8.702], [6.894, 8.871, 11.176], [4.382, 4.26, 7.963], [9.713, 4.418, 9.176], [0.031, 8.687, 7.832], [7.431, 8.528, 7.408], [2.356, 9.762, 9.644], [4.879, 8.386, 14.094], [5.804, 9.717, 12.016], [0.649, 3.451, 6.083], [0.347, 5.81, 5.372], [6.864, 9.468, 9.658], [4.195, 2.248, 6.272], [9.213, 5.822, 5.687], [9.158, 5.789, 7.314], [7.101, 3.824, 10.466], [9.852, 1.128, 5.839], [6.024, 6.093, 13.852], [1.443, 2.644, 11.889], [8.248, 0.815, 6.012], [3.086, 7.684, 8.026], [8.273, 8.459, 5.992], [10.147, 2.132, 8.115], [2.94, 5.211, 11.202], [4.477, 3.301, 9.267], [3.798, 1.894, 8.832], [9.698, 9.552, 12.4], [2.675, 9.279, 12.234], [3.893, 4.15, 10.471], [9.237, 1.001, 24.573], [5.314, 9.838, 25.274], [5.054, 6.314, 22.73], [4.04, 2.695, 26.472], [5.513, 6.158, 24.961], [2.209, 6.259, 23.666], [9.562, 7.809, 24.222], [7.453, 4.21, 22.596], [4.331, 5.561, 19.477], [1.694, 2.371, 23.37], [9.993, 6.658, 15.031], [2.933, 7.721, 26.218], [5.957, 4.448, 21.178], [1.145, 4.371, 24.779], [5.407, 2.625, 24.931], [7.867, 0.958, 26.11], [0.476, 6.368, 24.761], [2.352, 7.875, 14.853], [0.535, 4.413, 21.871], [5.217, 9.712, 20.855], [2.693, 4.374, 26.081], [3.494, 9.676, 26.667], [8.933, 3.854, 24.192], [7.333, 6.849, 23.928], [0.075, 2.569, 25.038], [3.487, 7.515, 22.563], [6.113, 8.107, 25.763], [6.962, 5.946, 26.459], [3.9, 4.278, 24.436], [6.428, 4.344, 24.554], [8.031, 5.796, 21.583], [8.827, 9.48, 26.072], [1.239, 8.316, 25.309], [8.459, 7.654, 22.322], [9.487, 9.486, 22.535], [3.812, 6.449, 14.276], [2.447, 4.156, 22.866], [8.088, 7.58, 25.633], [1.554, 10.368, 14.43], [9.236, 2.628, 26.591], [6.719, 0.25, 21.9], [1.562, 2.704, 26.644], [1.664, 6.13, 26.522], [1.217, 0.712, 25.103], [4.275, 9.507, 22.787], [2.759, 6.858, 19.384], [3.494, 3.014, 21.612], [9.359, 8.088, 20.271], [10.325, 9.808, 24.51], [3.967, 7.748, 24.56], [2.076, 8.132, 21.049], [2.981, 0.865, 22.561], [6.251, 0.015, 26.849], [6.042, 6.395, 20.606], [5.904, 2.52, 22.826], [1.385, 10.191, 22.694], [2.478, 3.333, 18.878], [0.783, 7.421, 16.455], [4.586, 3.53, 19.866], [0.965, 9.303, 17.077], [7.999, 4.272, 25.957], [5.852, 1.897, 20.366], [6.53, 0.897, 24.545], [2.456, 5.758, 21.347], [7.994, 2.499, 21.65], [6.761, 2.711, 26.44], [9.392, 6.004, 25.969], [3.917, 0.899, 24.596], [4.118, 5.986, 26.48], [0.484, 9.216, 21.156], [2.793, 1.095, 26.242], [3.606, 0.406, 20.778], [10.094, 8.122, 13.109], [2.042, 6.496, 17.528], [7.413, 6.265, 16.351], [8.363, 3.447, 17.162], [5.82, 9.777, 18.894], [2.456, 0.636, 17.786], [0.822, 5.774, 21.253], [6.264, 8.81, 16.466], [5.905, 3.595, 15.974], [9.695, 7.299, 17.851], [2.853, 8.828, 18.626], [9.11, 7.204, 13.932], [7.451, 6.958, 19.096], [9.498, 2.754, 16.087], [6.641, 1.744, 21.664], [6.762, 8.197, 21.467], [8.517, 10.103, 15.967], [6.878, 9.944, 17.575], [2.478, 2.836, 16.001], [6.582, 3.023, 17.285], [2.779, 9.493, 13.989], [10.37, 1.715, 16.892], [2.469, 4.982, 14.57], [0.376, 10.094, 11.474], [8.228, 0.361, 14.729], [6.38, 7.138, 15.566], [4.454, 7.781, 20.566], [6.237, 3.995, 18.616], [8.693, 7.822, 18.873], [0.839, 10.181, 19.43], [4.548, 2.346, 17.959], [8.403, 1.898, 14.881], [6.755, 1.127, 17.264], [8.32, 9.272, 18.432], [4.857, 6.487, 16.022], [8.58, 6.077, 12.987], [6.778, 0.119, 14.2], [2.911, 2.354, 17.623], [0.088, 6.824, 22.155], [0.721, 6.065, 19.775], [1.787, 9.844, 18.256], [7.876, 7.982, 14.35]]}, "structure_after_r2SCAN": {"cell_angstrom": [10.5, 10.5, 32.0], "elements": "O O O Si O O O Si Si Si O O O O Si O O O O O O O O O O Si Si O O O Si Si O Si O O Si O O O Si Si Si O Si O O Si O O O O O O O O Si O Si O O Si Si O Si O Si Si O Si O O O Hf O O Hf O O Hf O O O Hf O O Hf Hf Hf O O Hf Hf O O O Hf Hf O O O O O O O Hf O Hf Hf Hf O O O O O O O Hf O O Hf O O Hf O Hf O O O Hf Hf O Hf O O O O O O O O Hf Hf O O O O O O O P O O O O P O V P O O V O V V O O O P V O O P O O O O O O O O V O O P O", "tags": "100111011010110110000010100110101110001000001010011100100010110000110111221221111112122221112211212222122111121212221111221121111111212112222121111111111111111111111111111111111111111111", "positions_angstrom": [[8.57, 9.006, 11.445], [8.244, 7.063, 5.151], [1.873, 1.411, 6.97], [1.866, 3.463, 14.811], [3.74, 6.032, 12.31], [2.361, 6.233, 10.125], [1.326, 9.439, 7.239], [7.044, 5.902, 12.458], [9.808, 2.851, 9.578], [7.905, 9.722, 8.446], [8.333, 2.662, 10.275], [9.821, 8.393, 6.429], [6.747, 7.175, 11.458], [0.427, 3.727, 15.551], [4.308, 3.884, 6.359], [4.34, 0.118, 14.054], [5.954, 2.868, 9.776], [9.495, 9.501, 8.776], [7.973, 9.884, 5.236], [5.726, 4.216, 5.636], [7.394, 2.097, 5.503], [3.8, 10.243, 7.464], [9.359, -0.122, 13.487], [7.485, 3.846, 7.552], [7.323, 5.192, 9.615], [7.238, 3.66, 5.94], [0.405, 1.994, 6.719], [0.282, 2.427, 10.793], [6.841, 4.391, 11.887], [1.698, 5.361, 7.706], [5.655, 9.719, 13.679], [2.68, 9.256, 8.087], [1.852, 4.176, 11.684], [2.078, 10.234, 11.146], [2.417, 1.304, 11.437], [7.784, 0.582, 7.565], [1.443, 4.853, 6.175], [3.001, 4.612, 5.665], [1.45, 2.558, 13.501], [8.394, 4.509, 5.161], [8.338, 4.94, 8.41], [3.43, 1.327, 7.36], [1.965, 6.646, 8.645], [0.536, 7.417, 8.702], [7.008, 8.77, 11.168], [4.382, 4.26, 7.963], [9.71, 4.412, 9.185], [0.031, 8.687, 7.832], [7.431, 8.528, 7.408], [2.413, 9.741, 9.643], [5.036, 8.285, 14.12], [6.043, 9.654, 12.104], [0.649, 3.451, 6.083], [0.347, 5.81, 5.372], [6.901, 9.443, 9.685], [4.195, 2.248, 6.272], [9.213, 5.822, 5.687], [9.158, 5.789, 7.314], [7.119, 3.743, 10.433], [9.852, 1.128, 5.839], [6.144, 5.963, 13.802], [1.506, 2.609, 11.864], [8.248, 0.815, 6.012], [3.086, 7.684, 8.026], [8.273, 8.459, 5.992], [10.147, 2.132, 8.115], [2.992, 5.199, 11.184], [4.503, 3.288, 9.254], [3.798, 1.894, 8.832], [9.827, 9.35, 12.328], [2.858, 9.27, 12.217], [3.979, 4.161, 10.466], [9.557, 0.61, 24.417], [5.634, 9.447, 25.117], [5.359, 5.95, 22.567], [4.36, 2.304, 26.315], [5.833, 5.767, 24.805], [2.535, 5.872, 23.531], [9.877, 7.424, 24.075], [7.776, 3.846, 22.433], [4.608, 5.222, 19.356], [2.014, 1.983, 23.211], [10.183, 6.376, 14.878], [3.253, 7.33, 26.061], [6.255, 4.09, 21.048], [1.465, 3.98, 24.622], [5.727, 2.234, 24.775], [8.187, 0.567, 25.953], [0.796, 5.976, 24.605], [2.517, 7.735, 14.768], [0.857, 4.007, 21.689], [5.547, 9.337, 20.746], [3.013, 3.983, 25.924], [3.814, 9.284, 26.51], [9.256, 3.467, 24.037], [7.656, 6.437, 23.776], [0.395, 2.178, 24.882], [3.79, 7.146, 22.418], [6.432, 7.715, 25.606], [7.282, 5.555, 26.302], [4.219, 3.887, 24.279], [6.748, 3.953, 24.398], [8.333, 5.43, 21.417], [9.147, 9.088, 25.915], [1.559, 7.925, 25.152], [8.776, 7.267, 22.183], [9.798, 9.106, 22.395], [3.976, 6.331, 14.258], [2.767, 3.773, 22.708], [8.408, 7.189, 25.476], [1.754, 10.265, 14.452], [9.556, 2.237, 26.434], [7.084, -0.092, 21.692], [1.882, 2.313, 26.487], [1.984, 5.738, 26.366], [1.537, 0.321, 24.946], [4.616, 9.139, 22.677], [3.045, 6.516, 19.229], [3.832, 2.665, 21.471], [9.688, 7.702, 20.146], [10.644, 9.417, 24.353], [4.287, 7.357, 24.403], [2.351, 7.763, 20.9], [3.297, 0.464, 22.443], [6.571, -0.376, 26.692], [6.332, 6.032, 20.47], [6.257, 2.136, 22.664], [1.717, 9.77, 22.575], [2.801, 2.956, 18.754], [1.013, 7.107, 16.318], [4.883, 3.19, 19.723], [1.233, 8.971, 16.986], [8.319, 3.881, 25.8], [6.17, 1.575, 20.189], [6.85, 0.506, 24.388], [2.764, 5.394, 21.206], [8.321, 2.164, 21.446], [7.081, 2.32, 26.283], [9.712, 5.613, 25.812], [4.237, 0.508, 24.439], [4.438, 5.595, 26.324], [0.79, 8.881, 21.006], [3.112, 0.703, 26.085], [3.938, 0.038, 20.668], [10.252, 7.93, 13.034], [2.292, 6.206, 17.379], [7.622, 5.942, 16.254], [8.712, 3.086, 17.31], [6.14, 9.461, 18.808], [2.788, 0.293, 17.62], [1.135, 5.382, 21.102], [6.554, 8.53, 16.414], [6.363, 3.267, 15.845], [9.954, 6.961, 17.713], [3.158, 8.501, 18.501], [9.276, 6.984, 13.834], [7.732, 6.65, 18.97], [9.83, 2.48, 16.181], [6.975, 1.399, 21.47], [7.073, 7.831, 21.355], [8.828, 9.807, 15.916], [7.21, 9.645, 17.51], [2.791, 2.585, 15.868], [6.903, 2.71, 17.224], [2.977, 9.401, 13.981], [10.744, 1.425, 16.923], [2.657, 4.839, 14.582], [0.501, 9.978, 11.464], [8.474, 0.139, 14.743], [6.595, 6.877, 15.528], [4.753, 7.434, 20.446], [6.496, 3.751, 18.486], [8.987, 7.489, 18.759], [1.175, 9.885, 19.314], [4.874, 2.04, 17.772], [8.742, 1.654, 14.95], [7.092, 0.823, 17.208], [8.647, 8.956, 18.362], [5.048, 6.288, 15.999], [8.693, 5.918, 12.845], [6.973, -0.025, 14.336], [3.228, 2.022, 17.462], [0.394, 6.397, 22.03], [1.03, 5.689, 19.629], [2.097, 9.52, 18.128], [8.059, 7.753, 14.308]]}, "run_times": ["melt and quench of 2 cells with the learned potential PET-MAD, 64 runs (186 atoms): 2,482 to 6,458 s each on 4 vCPUs (AMD EPYC, Intel Xeon).", "r²SCAN relaxation, 127 runs (186 atoms): 178 to 1,046 s each on 16 vCPUs (AMD EPYC, Intel Xeon).", "HSE06 single point, 4 runs (186 atoms): 775 to 1,343 s each on 16 vCPUs (AMD EPYC, Intel Xeon)."]}